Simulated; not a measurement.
{"formula": "Ca4ZnSn2", "space_group": "R-3m", "property": "surface energy and work function", "of": {"face": "(1 0 -1 1)", "termination": "Ca, with Sn at 0.57 Å, Ca at 1.14 Å and Zn at 1.70 Å beneath it as cut"}, "method": {"name": "r²SCAN on a slab", "program": "dft", "known_error": "In our r²SCAN tests, work functions were 0.2 eV too low on average and up to 0.7 (37 faces of 16 crystals), and five elements' mean surface energies within 21% of measurement; compounds' are untested."}, "notes": ["The surface stress is rough: in our test on one face of a metal, it went from 0.8 to 1.9 N/m with the mesh and the thickness.", "The cut breaks 12.7 Ca–Sn (3.25 to 3.29 Å), 10.6 Ca–Ca (3.74 to 3.81 Å) and 4.2 Ca–Zn (3.26 Å) bonds per nm², for the two new faces together.", "The slab is bare and stoichiometric. A learned potential (PET-OMat) chose its cut and starting positions, from which r²SCAN relaxed it. A reconstruction may have been missed, and no other thickness was tried.", "The values leave out spin–orbit coupling."], "caution": "Some of these results are doubtful; see the notes after them.", "structure": {"cell": {"a": 5.335, "c": 26.083}, "sites": [["Ca", "6c", 0, 0, 0.1237], ["Ca", "6c", 0, 0, 0.3739], ["Zn", "3a", 0, 0, 0], ["Sn", "6c", 0, 0, 0.2488]], "relaxed_in": "r²SCAN", "starting_structure": "a calculated one from the Alexandria database", "slab": {"atoms": 21, "thickness_A": 13.6, "surface_cell": {"a": 5.33, "b": 9.22, "gamma": 106.8}}}, "values": {"surface_energy_J_per_m2": 0.84, "work_function_eV": null, "tensile_surface_stress_averaged_over_directions_N_per_m": 0.6, "outer_atoms_move_out_from_slab_middle_A": {"Ca": -0.06}}, "ground_state": {"method": "r²SCAN", "program": "dft", "energy_above_hull_meV_per_atom": 48, "magnetic_order": "none"}, "notes_on_the_results": {"notes": ["The crystal has next to no gap, but the slab has one of 0.31 eV, and its Fermi level is taken at the middle of that. So its levels are unreliable, and aren't given as values.", "Relaxing moves Zn atoms by up to 1.7 Å, so the values are of a face that has rearranged, and may no longer end as it was cut."]}, "run_times": {"this_property": ["The learned potential PET-OMat, first guess at the structure, which DFT may not use (7 atoms): 8 s on 4 vCPUs (AMD EPYC).", "The learned potential PET-OMat, screening and relaxations of candidate slabs, 3 runs (at most 112 atoms): from 43 s (1 face) to 3.1 min (14 faces) on 16 vCPUs, summing to 4.5 min.", "r²SCAN relaxation in a fixed cell, 4 runs (cell with vacuum): from 9 s (14 atoms, 49 k-points, 3 steps) to 1.7 min (56 atoms, 16 k-points, 4 steps) on 16 vCPUs (Intel Xeon), summing to 4.0 min.", "r²SCAN single point, 5 runs: from 11 s (14 atoms, 121 k-points, cell with vacuum) to 2.3 min (56 atoms, 36 k-points, cell with vacuum) on 16 vCPUs (Intel Xeon), summing to 6.0 min.", "r²SCAN single point, 3 runs (7 atoms): from 68 s (968 k-points) to 2.0 min (990 k-points) on 4 vCPUs (Intel Xeon), summing to 5.2 min.", "r²SCAN single point with band energies, 4 runs (cell with vacuum): from 19 s (14 atoms, 121 k-points, bands at 12 k-points) to 4.3 min (56 atoms, 36 k-points, bands at 12 k-points) on 16 vCPUs (Intel Xeon), summing to 8.5 min.", "Together these used 6.5 vCPU-hours.", "These runs were for 4 cuts of its faces together."]}}